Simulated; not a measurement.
{"formula": "Sr2NF", "space_group": "Fd-3m", "property": "lattice thermal conductivity", "of": {"temperature_K": 300}, "method": {"name": "the phonons' Boltzmann equation with three-phonon, four-phonon and isotope scattering, and wave-like tunnelling between branches, on forces from r²SCAN", "program": "The DFT code, phono3py 4.13 and FourPhonon 1.3, with our own scripts for the force constants", "known_error": "In our test of r²SCAN near 300 K on 7 crystals with such strongly damped phonons, it was typically a factor of 1.4 from the measured value, and mostly too low."}, "notes": ["The crystal is taken as perfectly ordered, and any mixing of its elements on one kind of site, as in a solid solution, would usually lower the conductivity, and greatly if their masses differ widely.", "The conductivity is a mean over directions, for the perfect lattice as it is at 0 K, whether or not that survives to this temperature.", "The force constants were fitted to the forces in 40 randomly displaced supercells, with Born charges found by perturbation theory with r²SCAN.", "The strongest bonds set the cubic forces' share, which says little of a loosely held atom.", "The carriers' medians are weighted by the heat that each mode carries, and that of the free path needn't be the product of the other two. These medians follow whichever modes still carry the heat, so more scattering can raise them.", "Branches are counted from the lowest at each wavevector.", "The phonons' mesh has 343 wavevectors, and a listed mode's share of the heat is that of all its equivalent wavevectors together. The modes nearest Γ also stand for the longer waves that the mesh misses, so their shares, and those of the lowest frequencies, depend on the mesh.", "Tunnelling between branches is in the conductivity, and is left out of the shares of the heat and of the medians.", "The grains' walls are taken to scatter every phonon.", "Wavevectors q are in the reciprocal axes of the conventional cell.", "The remaining notes are on the crystal's structure and ground state.", "The gap in r²SCAN is typically 20 to 30% too narrow, by our tests."], "caution": "Some of these results are doubtful; see the notes after them.", "structure": {"origin_choice": 2, "cell": {"a": 10.644}, "sites": [["Sr", "32e", 0.2411, 0.2411, 0.2411], ["N", "16c", 0, 0, 0], ["F", "16d", 0.5, 0.5, 0.5]], "relaxed_in": "r²SCAN", "starting_structure": "a calculated one from the Open Quantum Materials Database"}, "values": {"conductivity_W_per_m_K": 2.1, "isotopically_pure_conductivity_W_per_m_K": 2.1, "conductivity_in_100_nm_grains_W_per_m_K": 1.6, "frequency_below_which_heat_is_carried_in_100_nm_grains_cm-1": {"50%": 63, "90%": 204}, "percent_of_heat_by_the_lowest_three_branches_in_100_nm_grains": 67, "lattice_thermal_diffusivity_mm2_per_s": 1.1, "isochoric_heat_capacity_MJ_per_m3_K": 2.01, "heat_carriers": {"median_free_path_nm": 24, "median_speed_km_per_s": 2.8, "median_lifetime_ps": 8.4, "percent_of_heat_capacity_that_carries_half_the_heat": 0.5}, "frequency_below_which_heat_is_carried_cm-1": {"50%": 41, "90%": 181}, "percent_of_heat_by_frequency_cm-1": {"0 to 50": 55, "50 to 100": 24, "100 to 150": 10, "150 to 200": 4, "200 to 250": 1, "250 to 300": 1, "300 to 350": 2, "over 350": 4}, "percent_of_heat_by_branch": {"1": 20, "2": 38, "3": 18, "4": 1, "5": 0, "6": 3, "7 to 48": 19}, "modes_that_carry_the_most_heat": [{"branch": 2, "at": "q = (2/7, 0, 0)", "equivalent_wavevectors": 6, "frequency_cm-1": 26, "speed_km_per_s": 2.8, "lifetime_ps": 58, "percent_of_heat": 10.8}, {"branch": 1, "at": "q = (2/7, 0, 0)", "equivalent_wavevectors": 6, "frequency_cm-1": 26, "speed_km_per_s": 2.8, "lifetime_ps": 58, "percent_of_heat": 10.8}, {"branch": 2, "at": "q = (2/7, 2/7, 0)", "equivalent_wavevectors": 12, "frequency_cm-1": 37, "speed_km_per_s": 2.9, "lifetime_ps": 34, "percent_of_heat": 10.7}, {"branch": 3, "at": "q = (1/7, 1/7, 1/7)", "equivalent_wavevectors": 8, "frequency_cm-1": 39, "speed_km_per_s": 4.9, "lifetime_ps": 11, "percent_of_heat": 9.2}, {"branch": 2, "at": "q = (4/7, 2/7, 0)", "equivalent_wavevectors": 24, "frequency_cm-1": 57, "speed_km_per_s": 2.6, "lifetime_ps": 10, "percent_of_heat": 4.2}, {"branch": 3, "at": "q = (2/7, 2/7, 2/7)", "equivalent_wavevectors": 8, "frequency_cm-1": 75, "speed_km_per_s": 4.4, "lifetime_ps": 7.0, "percent_of_heat": 3.1}, {"branch": 3, "at": "q = (3/7, 1/7, 1/7)", "equivalent_wavevectors": 24, "frequency_cm-1": 68, "speed_km_per_s": 3.9, "lifetime_ps": 2.5, "percent_of_heat": 2.6}, {"branch": 1, "at": "q = (3/7, 1/7, 1/7)", "equivalent_wavevectors": 24, "frequency_cm-1": 41, "speed_km_per_s": 2.4, "lifetime_ps": 6.0, "percent_of_heat": 2.5}], "heat_capacity_weighted_anharmonic_linewidth_percent_of_frequency": 6.3, "that_linewidth_without_four_phonon_scattering_percent": 4.0, "cubic_forces_at_classical_thermal_displacements_percent_of_harmonic": 17, "four_phonon_percent_of_heat_carrying_phonons_scattering": 13, "tunnelling_percent_of_conductivity": 18}, "ground_state": {"method": "r²SCAN", "program": "dft", "energy_above_hull_meV_per_atom": 0, "magnetic_order": "none"}, "notes_on_the_results": {"notes": ["The conductivity would be 18% higher without four-phonon scattering, and unchanged in the relaxation-time approximation.", "Our own correction for the longest sound waves, which phono3py's mesh samples poorly, gives 14% of the conductivity.", "Tunnelling isn't calculated again for the mean values without four-phonon scattering, with one isotope of each element and in grains, but is held at 0.38 W/(m K).", "By the fitted force constants, the lowest optical mode at Γ is 98 cm⁻¹, with 100% of its kinetic energy on Sr; and the lowest mode of the waves that double the cell, at L, is 56 cm⁻¹, moving the atoms mostly across the wavevector, with 94% of its kinetic energy on Sr.", "At 300 K its phonons are strongly damped. Heat then also shifts their frequencies, which is left out, and can change the value by a third or more.", "A separate calculation of its harmonic spectrum, by frozen waves, found no imaginary mode at its own wavevectors."]}, "run_times": {"this_property": ["Drawing of randomly displaced supercells: 1 s on 4 vCPUs (AMD EPYC).", "r²SCAN single point, 44 runs: from 8 s (48 atoms, 9 k-points) to 37 s (80 atoms, 12 k-points) on 16 vCPUs (AMD EPYC), summing to 15 min.", "r²SCAN DFPT permittivity and Born charges with their ground state (16 atoms, 4×4×4 k-mesh, further k-points of its own for the field's response): 20 s on 16 vCPUs (AMD EPYC).", "phono3py and FourPhonon, phonon Boltzmann transport with three-phonon scattering and randomly sampled four-phonon processes, after a fit of force constants to given forces (16 atoms, 343 three-phonon q-points): 58 s on 16 vCPUs (AMD EPYC).", "Together these used 4.4 vCPU-hours."]}}